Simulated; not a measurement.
{"formula": "Ca5(BO3)3F", "space_group": "Cm", "property": "barrier to an ion's migration", "of": {"ion": "Ca", "charge": 2, "mechanism": "interstitial", "path": "the easiest"}, "method": {"name": "a search for hops in the learned potential PET-MAD, which gave no path to be calculated in r²SCAN", "program": "UPET 0.3.1 and ASE 3.30", "known_error": "For insulators' own interstitials we have compared only four barriers with measurements, and plain r²SCAN was 0.2 to 0.4 eV too low for F in three fluorites, and 0.06 for Ag in AgBr."}, "notes": ["Within one search, any second potential only recalculates the energies, with no atom moved, and its figures aren't given here.", "The remaining notes are on the crystal's structure and ground state.", "The gap in r²SCAN is typically 20 to 30% too narrow, by our tests."], "values": {"barrier_eV": null}, "structure": {"cell": {"a": 8.122, "b": 16.041, "c": 3.534, "beta": 100.77}, "sites": [["Ca", "2a", 0, 0, 0], ["Ca", "4b", 0.112, 0.3824, 0.2933], ["Ca", "4b", 0.235, 0.1783, 0.6357], ["B", "2a", 0.3542, 0, 0.6758], ["B", "4b", 0.4194, 0.304, 0.0495], ["O", "2a", 0.1822, 0, 0.5869], ["O", "4b", 0.0569, 0.1453, 0.06], ["O", "4b", 0.2639, 0.3272, 0.8476], ["O", "4b", 0.4321, 0.2282, 0.2368], ["O", "4b", 0.4413, 0.0742, 0.7212], ["F", "2a", 0.7952, 0, 0.3928]], "relaxed_in": "r²SCAN", "starting_structure": "a measured one from the Crystallography Open Database"}, "ground_state": {"method": "r²SCAN", "program": "dft", "energy_above_hull_meV_per_atom": 4, "magnetic_order": "none"}, "notes_on_the_results": {"notes": ["No barrier is given, since in the learned potential PET-MAD the atoms round the interstitial rearrange too far for it to be followed from site to site. That rests on structures that the potential relaxed and DFT didn't."]}, "run_times": {"this_property": ["The learned potential PET-MAD, relaxations and nudged elastic bands for an interstitial's hops, unfinished (55 atoms): 2.0 min on 16 vCPUs (AMD EPYC)."]}}